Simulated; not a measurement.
{"formula": "Ga2ZrI4Br2", "space_group": "C2/m", "property": "relaxed structure and formation energy", "method": {"name": "r²SCAN+rVV10", "program": "our DFT code"}, "notes": ["The values with spin–orbit coupling rest on a further run, with no atom moved. All the others leave it out. In our tests on six compounds, our DFT code and VASP differed by 0.01 eV per atom on average in the coupling's effect on the formation energy.", "The hull is built from a list of measured and predicted phases of these elements, in the same method. Most of those were relaxed by a learned potential and then loosely by DFT, which in a few left the potential's cell as it was.", "In our tests the cohesive energies of 22 transition metals missed by 0.4 eV per atom on average, and a compound carries its elements' errors in proportion.", "Our list of phases has no other structure of this formula, so none was compared.", "The gap of a halide in r²SCAN+rVV10 is typically 25 to 35% too narrow, by our tests."], "values": {"formation_energy_eV_per_atom": -0.824, "energy_above_hull_meV_per_atom": 77, "cohesive_energy_eV_per_atom": 3.14, "band_gap_eV": 1.76, "gap_is_direct": false, "least_direct_gap_eV": 2.07, "density_g_per_cm3": 4.48, "volume_Å3_per_atom": 37.02, "magnetic_order": "none", "formation_energy_with_spin_orbit_eV_per_atom": -0.813, "band_gap_with_spin_orbit_eV": 1.69, "least_direct_gap_with_spin_orbit_eV": 1.9, "dimensions_of_bonding": 3, "is_polar": false, "nearest_neighbours_Å": {"Zr–Br": 2.6, "Zr–I": 2.87, "Ga–I": 3.07}, "neighbours": {"Ga": "4 I (2 at 3.07 and 2 at 3.46 Å) and 1 Br at 3.13 Å", "Zr": "2 Br at 2.60 Å (180° apart) and 4 I at 2.87 Å [ZrBr₂I₄ octahedron]", "I": "1 Zr at 2.87 Å and 2 Ga at 3.07 and 3.46 Å", "Br": "1 Zr at 2.60 Å and 1 Ga at 3.13 Å (Zr–Br–Ga 152°)"}, "lowest_mixture_of_other_formulas": [{"formula": "GaI2", "space_group": "C2/m", "share_of_atoms": 0.333, "formation_energy_eV_per_atom": -0.499, "structure_is_by_analogy": true}, {"formula": "ZrBr4", "space_group": "P2/c", "share_of_atoms": 0.278, "formation_energy_eV_per_atom": -1.582, "structure_is_by_analogy": true}, {"formula": "ZrI4", "space_group": "P2/c", "share_of_atoms": 0.278, "formation_energy_eV_per_atom": -1.061, "structure_is_from": "the Materials Project"}, {"formula": "Ga", "share_of_atoms": 0.111}], "energy_above_that_mixture_meV_per_atom": 77}, "structure": {"cell": {"a": 12.925, "b": 7.971, "c": 6.681, "beta": 104.48}, "sites": [["Ga", "4i", 0.2761, 0, 0.786], ["Zr", "2a", 0, 0, 0], ["I", "8j", 0.0977, 0.2512, 0.7998], ["Br", "4i", 0.1675, 0, 0.3121]], "relaxed_in": "r²SCAN+rVV10", "before_relaxation": {"source": "a calculated one from the Alexandria database", "space_group": "C2/m", "cell": {"a": 13.912, "b": 8.233, "c": 7.232, "beta": 112.72}, "sites": [["Ga", "4i", 0.2462, 0, 0.7921], ["Zr", "2a", 0, 0, 0], ["I", "8j", 0.0857, 0.2466, 0.8217], ["Br", "4i", 0.1746, 0, 0.3211]]}}, "notes_on_the_results": {"notes": ["DFT reaches this structure both by itself and after a learned potential has taken the relaxation's first steps. No distortion of lower symmetry was looked for, except any that an order of spins or orbitals brings, so the crystal may be unstable against one.", "Through its 4 I and 1 Br, Ga shares edges with 2 Ga and 1 Zr, and corners with 3 Zr. Through its 4 I and 2 Br, Zr shares edges with 2 Ga, and corners with 6 Ga.", "The formation energy is relative to α-Ga, ω-Zr (lower in r²SCAN+rVV10 than its usual form), solid I₂ and solid Br₂.", "The GaI₂ in the mixture lies 15 meV per atom below a measured form, which is in space group R3c (COD 1537330).", "No moments survive from a start with parallel spins.", "The band gap is indirect, from a point near k = (1, 0.24, 0) to Γ. The least direct gap lies at Γ. Here k is in the reciprocal axes of the conventional cell."], "on_the_method": {"known_error": "On compounds with a large volume per atom in our tests, it missed measured formation enthalpies by 0.06 eV per atom and volumes by 1.7% on average. Its competing phases and elements may have used any of our builds. Put on one zero, their energies agreed within 0.13 meV per atom in nine of ten, but about one magnetic run in fifty ended in another state."}}, "run_times": {"relaxation_and_ground_state": ["The learned potential PET-MAD, first guess at the structure, which DFT may not use (9 atoms): 11 s on 4 vCPUs (Intel Xeon).", "Our DFT code, r²SCAN+rVV10 single point, 3 runs (9 atoms): from 5 s (24 k-points) to 19 s (30 k-points, spin-polarised) on 4 vCPUs (Intel Xeon), summing to 43 s.", "Our DFT code, r²SCAN+rVV10 relaxation, 2 runs (9 atoms): 18 s (30 k-points, 9 steps) and 29 s (135 k-points, 2 steps) on 16 vCPUs (Intel Xeon).", "Our DFT code, r²SCAN+rVV10 relaxation, 2 runs (9 atoms, 24 k-points): 14 s (4 steps) and 21 s (7 steps) on 4 vCPUs (Intel Xeon).", "Our DFT code, r²SCAN+rVV10 single point with band energies, 2 runs (9 atoms, 30 k-points): 6 s (bands at 76 k-points) and 7 s (bands at 45 k-points) on 16 vCPUs.", "Our DFT code, r²SCAN+rVV10 single point with band energies (9 atoms, 30 k-points, bands at 16 k-points): 9 s on 4 vCPUs (Intel Xeon).", "Our DFT code, r²SCAN+rVV10+SOC single point with band energies (9 atoms, 24 k-points, bands at 11 k-points): 8 s on 16 vCPUs (Intel Xeon).", "Together these used 25 vCPU-minutes."]}}